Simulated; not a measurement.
{"formula": "Y4IrTe2Se", "space_group": "P2/m", "property": "Bader charges", "method": {"name": "r²SCAN+rVV10, with Bader's analysis of the density", "program": "our DFT code", "known_error": "In our tests on over 100 crystals, our DFT code's and VASP's mean charges of an element differed by 0.01 e in the median, and by about 0.3 e at most, in perchlorates, where our DFT code's match a calculation with all the electrons."}, "notes": ["Sites are numbered by element in the order of the structure's list, and are given only where an element's atoms differ by 0.05 e or more.", "A Bader charge is not an oxidation state: in a salt it's usually smaller, and in an alloy it also counts how the atoms share the space.", "Our own script averages the atoms' charges, and gives any maximum of the density on a bond between two like atoms of a non-metal or metalloid to those atoms.", "Electrons between the atoms, as in an electride, count as an atom's unless the density has a maximum there.", "The values leave out spin–orbit coupling."], "caution": "The crystal's structure or ground state is in some doubt; see the notes after the results.", "structure": {"cell": {"a": 7.352, "b": 4.13, "c": 7.463, "beta": 108.59}, "sites": [["Y", "2m", 0.2426, 0, 0.782], ["Y", "2n", 0.2191, 0.5, 0.2082], ["Ir", "1a", 0, 0, 0], ["Te", "1f", 0, 0.5, 0.5], ["Te", "1g", 0.5, 0, 0.5], ["Se", "1e", 0.5, 0.5, 0]], "relaxed_in": "r²SCAN+rVV10", "starting_structure": "a calculated one from the Alexandria database"}, "values": {"mean_charges_e": {"Y": 1.73, "Ir": -2.57, "Te": -1.4, "Se": -1.53}, "charges_of_unlike_sites_e": {"Te1": -1.43, "Te2": -1.37}, "mean_basin_volumes_Å3": {"Y": 16.2, "Ir": 36.2, "Te": 40.6, "Se": 32.6}}, "ground_state": {"method": "r²SCAN+rVV10", "program": "our DFT code", "energy_above_hull_meV_per_atom": 30, "magnetic_order": "antiferromagnetic", "kind_of_order_is_decided_in_this_method": false}, "notes_on_the_results": {"notes": ["The remaining notes are on the crystal's structure and ground state.", "The magnetic order is undecided, since the lowest states are too close to rank with confidence. Only some starts reach its moments, and DFT often gives such a metal moments that the real one lacks, so this one's may not be real."]}, "run_times": {"this_property": ["Our DFT code, r²SCAN+rVV10 single point with Bader charges (16 atoms, 216 k-points, spin-polarised): 98 s on 16 vCPUs (AMD EPYC)."]}}